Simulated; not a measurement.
{"material": "amorphous SiO₂/largely crystalline HfO₂ with an oxide layer of 75% Be and 25% Mg", "family": "dipole layers between amorphous silica and largely crystalline hafnia", "design": {"dopant": "Be", "codopant": "Mg", "share": 25}, "added_cations_1e14_per_cm2": {"Be": 5.44, "Mg": 1.81}, "method": "Learned potentials made this structure. NEP89 quenched the two films, and PET-MAD relaxed them, and then, with every mass set to 25 u, melted the middle of the stack at 5000 K, held it at 3200 K for 4.5 ps, cooled it to 1400 K in 9 ps and then to 100 K, and relaxed it. r²SCAN at 500 eV (PAW, Γ point, dipole correction) then relaxed it for up to 12 steps, towards 0.12 eV/Å. Atoms tagged 0 stayed where the potentials put them, and those tagged 2 moved as one body. The undoped stacks' and crystalline oxides' values were calculated beforehand in the DFT code, with the same PAW files. A threshold shift is the vacuum step of a blank, which is the same stack with a layer of HfO₂, less this stack's.", "check_against_measurements": "This method missed its check: for six elements, differences between mean shifts were 0.32 V off, where 0.25 was allowed and predicting no change gives 0.44. That supports a large change's direction, and not its size. The other quantities are unchecked. No measured shift was compared for Be.", "limits": "There is no silicon channel, gate metal or fixed charge, and the layer was put at the interface by hand. The potentials have no explicit long-range electrostatics. PET-MAD's energies favour large dipoles more than r²SCAN's do, so it probably exaggerates differences between layers. The slab's free faces can set its gap. The melt's height is fixed by an assumed volume for each oxide, which the added thickness mostly repeats.", "note": "This is one small glass. Its step scatters from glass to glass by 0.6 to 1.2 V, depending on the layer, so only the mean of many is a prediction. A state's shares are as the DFT code divides it among the atoms, and another division would give other shares.", "zero_of_the_shifts": "The blank only adds HfO₂ to HfO₂, which should shift nothing, yet its vacuum step lies 0.26 ± 0.05 V from that of the stack with no layer, for an unknown cause. So the zero of these shifts is unsure by about that much, and those from the blank were mostly more negative than the measured ones.", "threshold_shift_of_all_cells_V": {"mean": 0.016, "standard_error": 0.08, "cells": 127, "mean_from_the_stack_with_no_layer": 0.277}, "r2SCAN": {"vacuum_step_hafnia_less_silica_eV": -1.302, "slab_gap_eV": 4.001, "highest_filled_state_shares": {"O": 0.93, "Si": 0.04, "Hf": 0.0, "Mg": 0.0, "Be": 0.03}, "lowest_empty_state_shares": {"O": 0.39, "Si": 0.01, "Hf": 0.6, "Mg": 0.0, "Be": 0.0}, "threshold_shift_V": -0.248, "largest_force_left_eV_per_angstrom": 0.113, "dopants": {"Be": {"effective_coordination_number": 2.76, "oxygen_bond_angstrom": 1.533, "share_of_its_oxygens_on_Si": 0.73, "share_of_its_oxygens_on_Hf": 0.27}, "Mg": {"effective_coordination_number": 4.42, "oxygen_bond_angstrom": 2.021, "share_of_its_oxygens_on_Si": 0.62, "share_of_its_oxygens_on_Hf": 0.5}}, "Si_O_Si_bridges": 38, "oxygens_on_one_Si": 19, "O_O_bonds": 0}, "structure_from_the_learned_potentials": {"cell_angstrom": [10.5, 10.5, 28.0], "elements": "O O Si O O O O O O O Si O O O Si Si O O Si Si O O Si Si O O Si O Si Si O Si Si Si Si Si O Si Si O Si O Si O O O O O Si O O O O O O Si O O O O O O O Si O O Si O O O O O Hf O O Hf O O O O O Hf Hf Hf O Hf O O O O Hf O O O Hf O O Hf Hf O O O O O O O Hf O O O Hf Hf Hf O O O O O O O O Hf O O O Hf Hf Hf O Hf O Hf O O Hf O O O O Hf Hf Hf O O O Mg O O O O Be Be Be O O O Be Be Be Mg", "tags": "0101110100101101000010010111110001110000000001010000111101111101111110002112122122111122222122111122112112122111211221212211211212222112112212211111111111111111", "positions_angstrom": [[8.918, 8.432, 8.575], [3.205, 0.892, 12.116], [9.775, 1.052, 7.341], [7.922, 10.21, 10.238], [9.458, 8.501, 11.329], [5.588, 0.164, 11.291], [4.837, 8.443, 8.173], [8.662, 1.335, 15.193], [6.283, 1.078, 8.789], [0.777, 1.049, 6.754], [5.298, 8.041, 13.718], [5.702, 6.305, 5.744], [0.46, 0.288, 11.258], [4.848, 6.443, 10.15], [7.134, 6.383, 6.617], [2.41, 7.804, 12.817], [3.78, 4.45, 5.49], [2.109, 9.531, 5.629], [1.842, 8.138, 6.47], [5.511, 2.351, 8.143], [1.227, 4.833, 14.482], [2.535, 3.349, 7.443], [4.111, 5.93, 6.14], [8.542, 3.355, 10.597], [6.579, 3.515, 7.92], [2.582, 6.192, 12.573], [0.278, 1.468, 10.245], [9.046, 4.23, 14.106], [2.404, 4.735, 13.316], [8.33, 8.648, 10.1], [4.159, 5.885, 7.764], [8.142, 3.76, 7.642], [2.794, 3.078, 9.012], [8.112, 5.179, 13.072], [5.257, 4.015, 13.097], [10.006, 1.844, 15.945], [8.94, 2.442, 7.042], [2.239, 0.499, 6.327], [9.228, 8.556, 6.984], [8.087, 7.658, 6.215], [5.133, 6.892, 8.607], [8.111, 5.044, 6.617], [3.501, 2.99, 6.179], [4.367, 2.756, 9.212], [4.866, 2.257, 6.669], [9.984, 2.709, 10.921], [2.849, 6.98, 5.821], [6.373, 9.22, 14.019], [3.508, 9.333, 8.502], [3.264, 0.193, 7.608], [6.653, 6.576, 8.159], [2.259, 8.384, 8.039], [7.101, 7.734, 10.476], [2.112, 3.44, 12.457], [3.915, 4.565, 13.992], [4.043, 10.2, 11.526], [0.204, 7.961, 6.527], [2.79, 4.463, 9.848], [7.378, 2.217, 10.817], [8.594, 6.66, 13.164], [4.758, 7.406, 15.099], [1.53, 8.442, 11.704], [8.663, 4.085, 9.153], [6.758, 0.786, 10.32], [3.525, 9.65, 10.086], [8.224, 4.558, 11.607], [10.244, 4.738, 15.107], [1.823, 2.03, 9.876], [9.998, 3.574, 16.31], [9.102, 10.183, 6.732], [2.8, 1.732, 5.396], [9.939, 0.973, 8.961], [10.408, 8.052, 22.177], [5.262, 10.496, 18.995], [0.978, 1.67, 15.339], [6.908, 2.804, 22.18], [1.782, 5.345, 18.87], [1.661, 4.097, 22.551], [3.408, 1.329, 20.79], [9.437, 8.857, 14.156], [10.406, 9.303, 20.594], [3.408, 2.802, 22.177], [5.214, 1.304, 17.396], [10.282, 9.438, 18.412], [6.284, 2.915, 16.545], [8.608, 6.714, 17.387], [8.658, 1.658, 22.604], [3.408, 6.58, 20.792], [6.909, 6.579, 20.791], [8.656, 9.347, 22.552], [8.658, 5.466, 21.079], [1.088, 9.726, 16.595], [10.409, 6.581, 20.788], [1.657, 1.656, 22.602], [1.911, 1.112, 17.084], [1.856, 7.975, 14.316], [8.311, 2.681, 18.651], [10.1, 3.369, 18.609], [3.408, 8.053, 22.179], [5.158, 1.656, 22.603], [1.69, 10.31, 18.93], [3.534, 2.395, 16.755], [10.407, 1.33, 20.791], [6.658, 4.741, 13.691], [3.0, 7.432, 17.647], [5.158, 6.906, 22.604], [5.084, 6.653, 16.98], [6.907, 9.302, 20.595], [10.407, 4.054, 20.597], [8.628, 10.44, 19.012], [7.013, 9.239, 18.456], [7.788, 9.61, 15.343], [6.909, 8.052, 22.178], [0.372, 7.45, 17.725], [7.038, 7.978, 16.588], [5.154, 4.097, 22.552], [8.654, 4.099, 22.554], [3.667, 10.437, 17.01], [6.908, 1.33, 20.792], [6.745, 0.07, 16.814], [8.66, 6.906, 22.604], [5.158, 0.216, 21.079], [9.199, 8.994, 16.682], [3.953, 4.98, 16.764], [3.408, 4.053, 20.594], [3.383, 3.969, 18.435], [6.759, 3.952, 18.407], [1.657, 0.217, 21.076], [5.115, 5.285, 18.975], [5.158, 5.467, 21.079], [5.157, 9.347, 22.552], [8.656, 0.218, 21.078], [6.908, 4.052, 20.596], [8.518, 7.911, 18.916], [3.562, 9.126, 18.514], [1.656, 9.347, 22.55], [5.498, 2.633, 13.924], [8.899, 5.15, 18.73], [3.408, 9.301, 20.594], [10.408, 2.803, 22.18], [0.369, 8.243, 15.562], [1.657, 5.467, 21.079], [1.657, 6.906, 22.604], [5.301, 8.04, 18.479], [9.896, 6.196, 15.743], [4.512, 3.546, 15.555], [1.643, 2.722, 18.437], [4.92, 4.243, 11.584], [5.105, 2.721, 18.813], [6.905, 5.536, 17.072], [1.704, 6.681, 18.087], [4.055, 5.002, 10.523], [5.97, 7.021, 11.144], [5.722, 6.984, 12.626], [10.24, 1.334, 17.491], [3.929, 8.802, 12.718], [0.353, 9.303, 11.381], [2.485, 2.155, 11.815], [9.12, 8.02, 12.823], [7.28, 2.83, 14.823]]}, "structure_after_r2SCAN": {"cell_angstrom": [10.5, 10.5, 28.0], "elements": "O O Si O O O O O O O Si O O O Si Si O O Si Si O O Si Si O O Si O Si Si O Si Si Si Si Si O Si Si O Si O Si O O O O O Si O O O O O O Si O O O O O O O Si O O Si O O O O O Hf O O Hf O O O O O Hf Hf Hf O Hf O O O O Hf O O O Hf O O Hf Hf O O O O O O O Hf O O O Hf Hf Hf O O O O O O O O Hf O O O Hf Hf Hf O Hf O Hf O O Hf O O O O Hf Hf Hf O O O Mg O O O O Be Be Be O O O Be Be Be Mg", "tags": "0101110100101101000010010111110001110000000001010000111101111101111110002112122122111122222122111122112112122111211221212211211212222112112212211111111111111111", "positions_angstrom": [[8.918, 8.432, 8.575], [3.22, 0.946, 12.096], [9.775, 1.052, 7.341], [7.939, 10.238, 10.239], [9.504, 8.529, 11.264], [5.61, 0.227, 11.286], [4.837, 8.443, 8.173], [8.796, 1.52, 15.055], [6.283, 1.078, 8.789], [0.777, 1.049, 6.754], [5.369, 8.161, 13.637], [5.702, 6.305, 5.744], [0.469, 0.317, 11.27], [4.841, 6.47, 10.146], [7.134, 6.383, 6.617], [2.484, 7.859, 12.703], [3.78, 4.45, 5.49], [2.109, 9.531, 5.629], [1.842, 8.138, 6.47], [5.511, 2.351, 8.143], [1.304, 4.978, 14.359], [2.535, 3.349, 7.443], [4.111, 5.93, 6.14], [8.558, 3.382, 10.597], [6.579, 3.515, 7.92], [2.68, 6.254, 12.44], [0.276, 1.479, 10.244], [9.117, 4.396, 14.021], [2.476, 4.814, 13.206], [8.337, 8.674, 10.086], [4.159, 5.885, 7.764], [8.142, 3.76, 7.642], [2.794, 3.078, 9.012], [8.132, 5.296, 13.004], [5.32, 4.048, 12.987], [10.132, 2.042, 15.802], [8.94, 2.442, 7.042], [2.239, 0.499, 6.327], [9.228, 8.556, 6.984], [8.087, 7.658, 6.215], [5.133, 6.892, 8.607], [8.111, 5.044, 6.617], [3.501, 2.99, 6.179], [4.367, 2.756, 9.212], [4.866, 2.257, 6.669], [9.992, 2.724, 10.926], [2.849, 6.98, 5.821], [6.478, 9.324, 13.864], [3.508, 9.333, 8.502], [3.264, 0.193, 7.608], [6.653, 6.576, 8.159], [2.259, 8.384, 8.039], [7.1, 7.774, 10.465], [2.147, 3.507, 12.383], [3.986, 4.631, 13.863], [4.066, 10.266, 11.497], [0.204, 7.961, 6.527], [2.794, 4.475, 9.824], [7.397, 2.248, 10.819], [8.56, 6.788, 13.096], [4.838, 7.598, 15.04], [1.589, 8.482, 11.596], [8.663, 4.085, 9.153], [6.78, 0.818, 10.316], [3.548, 9.7, 10.067], [8.257, 4.618, 11.568], [10.328, 4.925, 14.989], [1.816, 2.04, 9.864], [10.115, 3.768, 16.19], [9.102, 10.183, 6.732], [2.8, 1.732, 5.396], [9.939, 0.973, 8.961], [10.555, 8.313, 22.018], [5.403, 10.75, 18.839], [1.103, 1.894, 15.182], [7.055, 3.065, 22.02], [1.906, 5.578, 18.709], [1.808, 4.358, 22.392], [3.555, 1.59, 20.631], [9.532, 8.99, 14.016], [10.553, 9.564, 20.434], [3.555, 3.064, 22.018], [5.352, 1.531, 17.245], [10.414, 9.706, 18.248], [6.439, 3.144, 16.416], [8.75, 6.938, 17.257], [8.805, 1.919, 22.445], [3.555, 6.841, 20.633], [7.056, 6.84, 20.632], [8.804, 9.608, 22.392], [8.805, 5.728, 20.92], [1.242, 9.949, 16.415], [10.556, 6.842, 20.629], [1.804, 1.917, 22.443], [2.057, 1.332, 16.907], [1.945, 8.037, 14.202], [8.468, 2.921, 18.532], [10.257, 3.6, 18.474], [3.555, 8.314, 22.02], [5.305, 1.918, 22.444], [1.838, 10.555, 18.764], [3.673, 2.625, 16.627], [10.554, 1.591, 20.632], [6.694, 4.814, 13.613], [3.139, 7.659, 17.553], [5.306, 7.168, 22.444], [5.228, 6.862, 16.913], [7.054, 9.563, 20.436], [10.554, 4.315, 20.438], [8.761, 10.696, 18.85], [7.162, 9.486, 18.299], [7.895, 9.777, 15.185], [7.056, 8.313, 22.019], [0.507, 7.685, 17.56], [7.191, 8.197, 16.444], [5.301, 4.358, 22.393], [8.802, 4.36, 22.394], [3.815, 10.662, 16.848], [7.055, 1.591, 20.632], [6.86, 0.284, 16.632], [8.807, 7.167, 22.445], [5.305, 0.477, 20.919], [9.333, 9.255, 16.528], [4.072, 5.206, 16.635], [3.555, 4.314, 20.434], [3.507, 4.185, 18.289], [6.912, 4.171, 18.267], [1.804, 0.478, 20.917], [5.258, 5.541, 18.817], [5.305, 5.728, 20.92], [5.304, 9.608, 22.393], [8.804, 0.479, 20.919], [7.055, 4.313, 20.436], [8.669, 8.164, 18.762], [3.698, 9.369, 18.362], [1.803, 9.608, 22.39], [5.587, 2.692, 13.839], [9.061, 5.392, 18.587], [3.555, 9.562, 20.435], [10.555, 3.064, 22.02], [0.49, 8.449, 15.439], [1.804, 5.728, 20.92], [1.804, 7.168, 22.444], [5.447, 8.304, 18.338], [10.006, 6.388, 15.608], [4.679, 3.774, 15.465], [1.781, 2.939, 18.285], [4.997, 4.252, 11.471], [5.248, 2.963, 18.669], [7.052, 5.763, 16.947], [1.832, 6.911, 17.925], [4.06, 5.02, 10.484], [5.972, 7.055, 11.118], [5.718, 7.033, 12.591], [10.387, 1.535, 17.344], [3.982, 8.881, 12.646], [0.387, 9.328, 11.331], [2.477, 2.191, 11.792], [9.155, 8.113, 12.755], [7.389, 2.947, 14.697]]}, "run_times": ["melt and quench of 2 cells with the learned potential PET-MAD, 64 runs (160 atoms): 1,995 to 9,053 s each on 4 vCPUs (AMD EPYC, Intel Xeon).", "r²SCAN relaxation, 128 runs (160 atoms): 138 to 1,126 s each on 16 vCPUs (AMD EPYC, Intel Xeon).", "HSE06 single point, 4 runs (160 atoms): 583 to 738 s each on 16 vCPUs (Intel Xeon)."]}